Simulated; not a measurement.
{"formula": "Ag2B2SeS3", "space_group": "C2", "property": "point defect", "of": {"defect": "Ag vacancy"}, "method": {"name": "DD-RSH-CAM supercell at one k-point, with the atoms held where r²SCAN left them after a search in PBEsol, and corrected for its size", "program": "VASP 6.6.1, with our DFT code for the band gap and the permittivities, and pydefect 0.10.1 for the correction"}, "notes": ["Charges from +1 to −1 were calculated, in a supercell of 48 atoms whose images lie 9.8 Å apart. There, at one mean-value k-point, away from Γ, VASP relaxed six defect structures with PBEsol, and then, with r²SCAN, the best at each charge that the defect held. A relaxation stops, often at its first step in the second functional, once it is predicted to gain under 4 meV more in the first or 8 meV in the second, and that gain is counted. One that runs out of steps may have up to 50 meV left. The size correction (after Kumagai and Oba) uses a static permittivity of 9.3 to 10.5 by axis.", "The remaining notes are on the crystal's structure and ground state.", "r²SCAN puts Cu's and Ag's filled d levels too high, so such a compound's gap is typically 0.6 to 1.1 eV too narrow, and can close."], "caution": "Some of these results are doubtful; see the notes after them.", "values": {"stable_charges": null, "transition_levels": null}, "structure": {"cell": {"a": 10.075, "b": 5.472, "c": 5.699, "beta": 121.21}, "sites": [["Ag", "4c", 0.1391, 0, 0.8991], ["B", "4c", 0.1289, 0.463, 0.3893], ["Se", "2a", 0, 0.6348, 0], ["S", "2b", 0, 0.296, 0.5], ["S", "4c", 0.2593, 0.2235, 0.3529]], "relaxed_in": "r²SCAN", "starting_structure": "a guess, made by putting other elements into a known structure and scaling its cell"}, "ground_state": {"method": "r²SCAN", "program": "our DFT code", "energy_above_hull_meV_per_atom": 83, "magnetic_order": "none"}, "notes_on_the_results": {"notes": ["VASP then ran DD-RSH-CAM on two of the defect's structures and on the perfect cell, with the atoms held. Those are the states that were stable in r²SCAN or might become so, and the hybrid hasn't tested any other charge. The valence-band top is the perfect cell's highest level, moved by r²SCAN's step from its k-point to the true top, and the gap of 3.0 eV is DD-RSH-CAM's by our DFT code. DD-RSH-CAM's share of exact exchange falls from 100% at short range to 14% at long range, which is the inverse of the crystal's electronic permittivity, and is half way between at 0.4 Å.", "Its levels in DD-RSH-CAM aren't settled, since at a charge of 0 a carrier has a wide orbital, which in so small a cell gains up to 0.3 eV too much by exchange with itself.", "Counting from the valence-band top, the study from r²SCAN's energies, in HSE06's gap of 2.7 eV, has (0/−1) shallow, about 0.18 eV from the valence-band top by a hydrogen-like model.", "These further numbers aren't settled. By DD-RSH-CAM's own states, at 0 and −1, (0/−1) lies 0.38 eV above the valence-band top. The energy of so spread a hole depends on the cell. At its one k-point, the perfect crystal's highest filled level lies 0.17 eV below the valence-band top, and the hole gains up to 0.27 eV by exchange with itself."], "on_the_method": {"known_error": "This sort of defect wasn't checked systematically, but donors' levels deeper than 0.1 eV were 0.4 eV from measured ones on average, and anion vacancies' 0.2 eV."}}, "run_times": {"this_property": ["Our DFT code, r²SCAN DFPT permittivity and Born charges with their ground state (8 atoms, 120 k-points, further k-points of its own for the field's response): 18 s on 16 vCPUs (AMD EPYC).", "Our DFT code, RPA@r²SCAN dielectric matrix at one q-point with its ground state (8 atoms, 4 k-points, 1,206 empty bands, 150 eV screening cutoff): 19 s on 16 vCPUs (Intel Xeon).", "Our DFT code, DD-RSH-CAM single point (8 atoms, 75 k-points): 59 s on 16 vCPUs (Intel Xeon).", "Our DFT code, DD-RSH-CAM's screened stand-in single point with band energies (8 atoms, 75 k-points, bands at 6 k-points): 69 s on 16 vCPUs (Intel Xeon).", "Our DFT code, r²SCAN single point (8 atoms, 72 k-points): 8 s on 4 vCPUs (Intel Xeon).", "Our DFT code, HSE06 single point with band energies (8 atoms, 75 k-points, bands at 6 k-points): 50 s on 16 vCPUs (Intel Xeon).", "Our DFT code, r²SCAN single point with band energies (8 atoms, 135 k-points, bands at 4 k-points): 12 s on 4 vCPUs (Intel Xeon).", "Our DFT code, r²SCAN DFPT Γ-point phonons, permittivity and Born charges with their ground state (8 atoms, 120 k-points, further k-points of its own for the field's response): 37 s on 16 vCPUs (AMD EPYC).", "pydefect, finite-size charge corrections, 6 runs: 2 s each on 4 vCPUs, summing to 12 s.", "Its runs, timed or not, include those on the perfect crystal, and the semilocal search for the defect's structures."]}}